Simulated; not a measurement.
{"formula": "Cs2PaNp3O12", "space_group": "P-1", "property": "magnetic ground state among collinear orders", "method": {"name": "r²SCAN", "program": "dft", "known_error": "On compounds of Ce, Yb and the actinides in our tests, it told rightly whether a magnet has a net moment or is an antiferromagnet in 29 of 41, and gave moments to 30 of 43 that have no magnetic order."}, "notes": ["The moments are spins alone, and a site's is that within a sphere whose radius is about 0.4 of its atom's shortest bond.", "A label such as Np1 counts that element's sites, in the structure's order.", "The values with spin–orbit coupling rest on a further run, with no atom moved and the spins started along c. All the others leave it out. A small change in an actinide's spin doesn't show that the coupling matters little.", "The crystal's structure is within 0.1 Å of space group C2/m.", "Few compounds of Pa have been made, so a missing competing phase is likelier than usual.", "A partly filled 5f shell has several states in r²SCAN, and a calculation can end in one that is up to 0.1 eV per atom above the lowest, with another gap and another ranking of the magnetic orders. An order of the 5f electrons can distort a crystal far more here than it really does: in our tests it strained a cubic one by 3.5%.", "The moments on neptunium are the spins alone, without the orbital moment, which opposes the spin and is usually as large or larger. The real moments on neptunium, and their order, may be quite different, or they may vanish.", "r²SCAN puts the filled 5f levels of neptunium too high and the empty ones too low, so the real gap may be much wider than r²SCAN's, as it was by 1.5 to 2 eV in our tests of three dioxides.", "The ground state's two gaps alone don't show whether spin–orbit coupling has inverted the bands.", "With spin–orbit coupling a gap in r²SCAN is usually too narrow, unless the bands are inverted, so it needn't be nearer the real one than the gap without."], "caution": "Some of these results are doubtful; see the notes after them.", "structure": {"cell": {"a": 7.886, "b": 7.893, "c": 7.897, "alpha": 60.19, "beta": 60.57, "gamma": 60.36}, "sites": [["Cs", "2i", 0.3914, 0.8654, 0.3836], ["Pa", "1a", 0, 0, 0], ["Np", "1c", 0, 0.5, 0], ["Np", "1e", 0.5, 0.5, 0], ["Np", "1g", 0, 0.5, 0.5], ["O", "2i", 0.0646, 0.183, 0.6835], ["O", "2i", 0.0741, 0.2033, 0.0663], ["O", "2i", 0.0806, 0.5507, 0.6669], ["O", "2i", 0.3085, 0.43, 0.3081], ["O", "2i", 0.3157, 0.8163, 0.9331], ["O", "2i", 0.3337, 0.4452, 0.9225]], "relaxed_in": "r²SCAN", "starting_structure": "a calculated one from the Alexandria database"}, "values": {"magnetic_order": "ferrimagnetic", "kind_of_order_is_decided_in_this_method": true, "net_moment_μB_per_formula_unit": 2.0, "magnetisation_T": 0.066, "site_moments_μB": {"Np1": 1.67, "Np3": 1.01, "Np2": -0.96, "O3": -0.05, "O2": -0.08, "O1": -0.03}, "with_spin_orbit": {"sizes_of_spin_moments_μB": {"Np": {"from": 0.89, "to": 1.52}}, "net_spin_moment_μB_per_formula_unit": 1.85}, "without_it_on_the_same_k_points": {"sizes_of_spin_moments_μB": {"Np": {"from": 0.96, "to": 1.67}}, "net_spin_moment_μB_per_formula_unit": 2.0}, "list_of_orders_from_another_structure_or_filling": [{"order": "parallel spins", "energy_meV_per_magnetic_atom": 0}, {"order": "spins opposed in none of the Np–Np pairs at 3.94 Å and half at 6.83 Å", "energy_meV_per_magnetic_atom": 0.0}, {"order": "spins opposed in 2/3 of the Np–Np pairs at 3.94 Å and half at 6.83 Å", "energy_meV_per_magnetic_atom": 2.7}, {"order": "the ground state's order (spins opposed in 2/3 of the Np–Np pairs at 3.94 Å and 2/3 at 6.83 Å)", "energy_meV_per_magnetic_atom": 2.7}]}, "ground_state": {"method": "r²SCAN", "program": "dft", "energy_above_hull_meV_per_atom": 1}, "notes_on_the_results": {"notes": ["By their coarse meshes of k-points, the list's energies can be several meV off.", "The runs in the list of orders had another structure, spin state or filling of the orbitals than the ground state, so their energies don't measure the coupling of its spins.", "The crystal's relaxation began in space group R-3m with 18 atoms in the primitive cell, and didn't keep that symmetry.", "Spins are opposed in all of the Np1–Np2 pairs at 3.94 Å and in none of the Np1–Np3 pairs at 3.95 Å. The pairs that O bridges at over 140° are Np–O–Np at 3.98 Å (143°), all opposed.", "This is the lowest state found from seven collinear starts. The list's distances and energies, per Np, are from rougher runs with fewer k-points, on the structure to which parallel spins first relaxed. With the two compared states relaxed and with the full k-points, this state lies 6.7 meV per Np below parallel spins. The list leaves out further states, from +14.4 up.", "Parallel spins gain 102 meV per Np by a distortion that changes the crystal's symmetry, to which an opposed order led, and the comparison allows for that. Much of that gain may come from another filling of the f orbitals, and not from the atoms' moves."]}}